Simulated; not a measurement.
{"formula": "ZrCuSn2", "space_group": "P4/nmm", "property": "surface energy and work function", "of": {"face": "(1 0 0)", "termination": "ZrCuSn2, with ZrCuSn2 at 2.08 Å beneath it as cut"}, "method": {"name": "r²SCAN on a slab", "program": "dft", "known_error": "In our r²SCAN tests, work functions were 0.2 eV too low on average and up to 0.7 (37 faces of 16 crystals), and five elements' mean surface energies within 21% of measurement; compounds' are untested."}, "notes": ["The surface stress is rough: in our test on one face of a metal, it went from 0.8 to 1.9 N/m with the mesh and the thickness.", "The slab is bare and stoichiometric. A learned potential (PET-OMat) chose its cut and starting positions, from which r²SCAN relaxed it. A reconstruction may have been missed, and no other thickness was tried.", "The values leave out spin–orbit coupling."], "values": {"surface_energy_J_per_m2": 1.3, "work_function_eV": 4.28, "tensile_surface_stress_averaged_over_directions_N_per_m": 1.6, "outer_atoms_move_out_from_slab_middle_A": {"Zr": -0.18, "Cu": -0.21, "Sn": 0.16}}, "structure": {"origin_choice": 2, "cell": {"a": 4.158, "c": 9.289}, "sites": [["Zr", "2c", 0.25, 0.25, 0.2492], ["Cu", "2a", 0.75, 0.25, 0], ["Sn", "2b", 0.75, 0.25, 0.5], ["Sn", "2c", 0.25, 0.25, 0.8291]], "relaxed_in": "r²SCAN", "starting_structure": "a calculated one from the Materials Cloud three-dimensional crystals database, as copied in the data set Massive Atomic Diversity", "slab": {"atoms": 24, "thickness_A": 12.5, "surface_cell": {"a": 4.16, "b": 9.29, "gamma": 90.0}}}, "ground_state": {"method": "r²SCAN", "program": "dft", "energy_above_hull_meV_per_atom": 0, "magnetic_order": "none"}, "notes_on_the_results": {"notes": ["The cut breaks 15.5 Zr–Sn (3.03 to 3.12 Å), 5.2 Cu–Cu (2.94 Å), 5.2 Cu–Sn (2.62 Å), 5.2 Sn–Sn (2.94 Å) and 5.2 Zr–Cu (3.11 Å) bonds per nm², for the two new faces together."]}, "run_times": {"this_property": ["The learned potential PET-OMat, first guess at the structure, which DFT may not use (8 atoms): 9 s on 4 vCPUs (AMD EPYC).", "The learned potential PET-OMat, screening and relaxations of candidate slabs, 3 runs (at most 112 atoms): from 21 s (1 face) to 2.5 min (12 faces) on 16 vCPUs, summing to 3.5 min.", "r²SCAN relaxation in a fixed cell (16 atoms, 81 k-points, cell with vacuum, 4 steps): 27 s on 4 vCPUs (AMD EPYC 9R45).", "r²SCAN relaxation in a fixed cell, 2 runs (24 atoms, 36 k-points, cell with vacuum): 42 s (7 steps) and 65 s (9 steps) on 16 vCPUs (AMD EPYC).", "r²SCAN single point, 4 runs: from 31 s (8 atoms, 1,183 k-points) to 1.7 min (16 atoms, 169 k-points, cell with vacuum) on 4 vCPUs, summing to 4.0 min.", "r²SCAN single point, 2 runs (24 atoms, 78 k-points, cell with vacuum): 40 to 41 s each on 16 vCPUs (AMD EPYC).", "Together these used 2.1 vCPU-hours.", "These runs were for 3 cuts of its faces together."]}}